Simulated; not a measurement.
{"formula": "La4SnSbO", "space_group": "Cmcm", "property": "Mössbauer parameters", "of": {"nucleus": "119Sn"}, "method": {"name": "r²SCAN+rVV10", "program": "dft", "known_error": "In our tests its isomer shifts missed 27 measured ones by 0.12 mm/s on average, and its splittings were typically a quarter off, and too large for tin(II)."}, "notes": ["The parameters are for atoms at rest. Velocities are for the γ ray of 23.87 keV. The splitting has the sign of eQVzz, for the excited level's tabulated quadrupole moment Q of −132 mb (Stone, IAEA, INDC(NDS)-0833, 2021).", "The hyperfine field rests on the calculated magnetic order, leaves out its orbital and dipolar parts, and isn't given as a value. At Sb in Pd₂MnSb it was 15% too large (Phys. Rev. C 13, OSTI 7362589).", "The isomer shift is against CaSnO₃ or SnO₂, from the density at the nucleus by a straight line that is fitted to the measured shifts of 27 sites. How well it ranks similar crystals hasn't been tested.", "Spin–orbit coupling is left out, which can move the gradients at and beside Sn and Sb. In our tests it moved some heavy elements' by next to nothing, and Bi's in Bi₂Se₃ by over half.", "The gradients are those of the magnetic state, whose order, uneven filling of the orbitals or slight distortion can give a site a gradient or an asymmetry that the structure's symmetry forbids.", "The remaining notes are on the crystal's structure and ground state.", "r²SCAN+rVV10 can give a metal moments that are too large, or that the real one lacks, and can choose the wrong order."], "structure": {"cell": {"a": 6.715, "b": 18.248, "c": 6.665}, "sites": [["La", "4c", 0, 0.0666, 0.25], ["La", "4c", 0, 0.423, 0.25], ["La", "8d", 0.25, 0.25, 0], ["Sn", "4c", 0, 0.8864, 0.25], ["Sb", "4c", 0, 0.6125, 0.25], ["O", "4c", 0, 0.2928, 0.25]], "relaxed_in": "r²SCAN+rVV10", "starting_structure": "a calculated one from the Alexandria database"}, "values": {"sites": {"Sn": {"isomer_shift_mm_per_s": 1.84, "quadrupole_splitting_mm_per_s": -0.24, "Vzz_1e21_V_per_m2": 2.81, "asymmetry": 0.52, "Vzz_axis": "along c", "contact_hyperfine_field_T": null}}}, "ground_state": {"method": "r²SCAN+rVV10", "program": "dft", "energy_above_hull_meV_per_atom": 41, "magnetic_order": "ferromagnetic"}, "notes_on_the_results": {"notes": ["At Sn the calculation gives a contact hyperfine field of −4.7 T, counted as positive along the crystal's net spin moment.", "By Löwdin's projections, Sn's valence shell holds 1.38 s and 3.21 p electrons, of which the p orbital along the axis of Vzz holds 1.06 electrons, and the two across it 1.07 each on average. These counts move charge from anions to cations, so they compare only between sites with like neighbours, and to about 0.03 electron. In our tests an imbalance of under 0.2 electron followed the gradient poorly. In a few test crystals an s electron was worth about +3.6 mm/s of shift, and a p electron −0.4."]}, "run_times": {"this_property": ["r²SCAN+rVV10 single point with electric field gradients, 2 runs (14 atoms, spin-polarised): 84 s (216 k-points) and 2.1 min (480 k-points) on 16 vCPUs (AMD EPYC).", "r²SCAN+rVV10 single point (14 atoms, 240 k-points, spin-polarised): 81 s on 16 vCPUs (AMD EPYC).", "Together these used 78 vCPU-minutes."]}}